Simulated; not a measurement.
{"formula": "CaPd2Al5", "space_group": "Immm", "property": "Bader charges", "method": {"name": "r²SCAN, with Bader's analysis of the density", "program": "our DFT code", "known_error": "In our tests on over 100 crystals, our DFT code's and VASP's mean charges of an element differed by 0.01 e in the median, and by about 0.3 e at most, in perchlorates, where our DFT code's match a calculation with all the electrons."}, "notes": ["Sites are numbered by element in the order of the structure's list, and are given only where an element's atoms differ by 0.05 e or more.", "A Bader charge is not an oxidation state: in a salt it's usually smaller, and in an alloy it also counts how the atoms share the space.", "Our own script averages the atoms' charges, and gives any maximum of the density on a bond between two like atoms of a non-metal or metalloid to those atoms.", "Electrons between the atoms, as in an electride, count as an atom's unless the density has a maximum there."], "values": {"mean_charges_e": {"Ca": 1.41, "Pd": -3.54, "Al": 1.13}, "charges_of_unlike_sites_e": {"Al1": 1.24, "Al2": 1.11}, "mean_basin_volumes_Å3": {"Ca": 14.5, "Pd": 34.5, "Al": 12.4}}, "structure": {"cell": {"a": 4.01, "b": 7.363, "c": 9.846}, "sites": [["Ca", "2a", 0, 0, 0], ["Pd", "4j", 0.5, 0, 0.2552], ["Al", "2d", 0.5, 0, 0.5], ["Al", "8l", 0, 0.1887, 0.3492]], "relaxed_in": "r²SCAN", "starting_structure": "a calculated one from the Open Quantum Materials Database"}, "ground_state": {"method": "r²SCAN", "program": "our DFT code", "energy_above_hull_meV_per_atom": 45, "magnetic_order": "none"}, "run_times": {"this_property": ["Our DFT code, r²SCAN single point with Bader charges (8 atoms, 576 k-points): 24 s on 4 vCPUs (AMD EPYC)."]}}